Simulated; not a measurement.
{"formula": "V2CoIr9", "space_group": "P4/mmm", "property": "Mössbauer parameters", "of": {"nucleus": "193Ir"}, "method": {"name": "r²SCAN", "program": "dft", "known_error": "These runs use the DFT code's usual PAW data, as the ground state did."}, "notes": ["The hyperfine field rests on the calculated magnetic order, leaves out its orbital and dipolar parts, which can be as large, and isn't given as a value. It has hardly been tested at this nucleus, and may be several times off.", "Spin–orbit coupling is left out, which can move the gradients at and beside Ir. In our tests it moved some heavy elements' by next to nothing, and Bi's in Bi₂Se₃ by over half.", "The gradients are those of the magnetic state, whose order, uneven filling of the orbitals or slight distortion can give a site a gradient or an asymmetry that the structure's symmetry forbids.", "The remaining notes are on the crystal's structure and ground state.", "r²SCAN puts the magnetic metals Cr, Fe and Co too low in energy beside many of their compounds, so one that has been made can seem unstable, most of all where that element is among its competing phases.", "r²SCAN can give a metal moments that are too large, or that the real one lacks, and can choose the wrong order."], "caution": "Some of these results are doubtful; see the notes after them.", "values": {"sites": {"Ir1": {"isomer_shift_mm_per_s": 0.23, "quadrupole_splitting_mm_per_s": -1.23, "Vzz_1e21_V_per_m2": -8.0, "asymmetry": 0, "Vzz_axis": "along c", "contact_hyperfine_field_T": null}, "Ir2": {"isomer_shift_mm_per_s": 0.68, "quadrupole_splitting_mm_per_s": -0.75, "Vzz_1e21_V_per_m2": -4.83, "asymmetry": 0.07, "Vzz_axis": "at right angles to c", "contact_hyperfine_field_T": null}, "Ir3": {"isomer_shift_mm_per_s": 0.77, "quadrupole_splitting_mm_per_s": -0.89, "Vzz_1e21_V_per_m2": -5.8, "asymmetry": 0, "Vzz_axis": "along c", "contact_hyperfine_field_T": null}, "Ir4": {"isomer_shift_mm_per_s": 0.59, "quadrupole_splitting_mm_per_s": -0.98, "Vzz_1e21_V_per_m2": -6.2, "asymmetry": 0.36, "Vzz_axis": "at right angles to c", "contact_hyperfine_field_T": null}}, "mean_isomer_shift_mm_per_s": 0.61}, "structure": {"cell": {"a": 3.802, "c": 11.411}, "sites": [["V", "2g", 0, 0, 0.3295], ["Co", "1a", 0, 0, 0], ["Ir", "1c", 0.5, 0.5, 0], ["Ir", "2e", 0, 0.5, 0.5], ["Ir", "2h", 0.5, 0.5, 0.3338], ["Ir", "4i", 0, 0.5, 0.1686]], "relaxed_in": "r²SCAN", "starting_structure": "a calculated one from the Alexandria database"}, "ground_state": {"method": "r²SCAN", "program": "dft", "energy_above_hull_meV_per_atom": 23, "magnetic_order": "antiferromagnetic"}, "notes_on_the_results": {"notes": ["The parameters are for atoms at rest. Velocities are for the γ ray of 73 keV. The splitting has the sign of eQVzz, for the ground level's tabulated quadrupole moment Q of +751 mb (Stone, IAEA, INDC(NDS)-0833, 2021). A site's number counts its element's sites in the structure's order.", "At Ir1, a coarser mesh of k-points changes the quadrupole splitting by 0.08 mm/s.", "At Ir1 the calculation gives a contact hyperfine field of size 23.3 T.", "At Ir2 the calculation gives a contact hyperfine field of zero.", "At Ir3 the calculation gives a contact hyperfine field of size 5.3 T.", "At Ir4 the calculation gives a contact hyperfine field of size 14.5 T.", "By Löwdin's projections in the DFT code, Ir1's d orbitals hold 7.94 electrons, and dxy + dx²−y² − (dxz + dyz)/2 − dz² is +0.05, with z along the axis of Vzz; Ir3's d orbitals hold 7.88 electrons, and dxy + dx²−y² − (dxz + dyz)/2 − dz² is +0.04, with z along the axis of Vzz; Ir4's d orbitals hold 7.91 electrons, and dxy + dx²−y² − (dxz + dyz)/2 − dz² is +0.04, with z along the axis of Vzz. These counts move charge from anions to cations, so they compare only between sites with like neighbours, and to about 0.03 electron. A positive imbalance makes Vzz more positive, but uneven p orbitals, which aren't counted, often outweigh it.", "The isomer shift is against Ir metal, from the density at the nucleus by a straight line that is fitted to the measured shifts of 7 sites. So few sites make the known error itself unsure, and five of them are complex ions, which we calculated in salts of our own choice."]}, "run_times": {"this_property": ["r²SCAN single point with electric field gradients (24 atoms, 576 k-points, spin-polarised): 5.3 min on 16 vCPUs (Intel Xeon).", "r²SCAN single point with electric field gradients on a coarser k-mesh as a check (24 atoms, 324 k-points, spin-polarised): 2.1 min on 16 vCPUs (Intel Xeon).", "r²SCAN single point (24 atoms, 324 k-points, spin-polarised): 1.8 min on 16 vCPUs (Intel Xeon).", "Together these used 2.5 vCPU-hours."]}}